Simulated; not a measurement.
{"formula": "CaPt2GaGe", "space_group": "P4/nmm", "property": "relaxed structure and formation energy", "method": {"name": "r²SCAN", "program": "our DFT code", "known_error": "On alloys and other crystals with few anions or none in our tests, it missed measured formation enthalpies by 0.05 eV per atom and volumes by 1.5% on average. Its competing phases and elements may have used any of our builds. Put on one zero, their energies agreed within 0.13 meV per atom in nine of ten, but about one magnetic run in fifty ended in another state."}, "notes": ["A learned potential took the relaxation's first steps, and DFT finished it. No distortion of lower symmetry was looked for, except any that an order of spins or orbitals brings, so the crystal may be unstable against one.", "The values with spin–orbit coupling rest on a further run, with no atom moved. All the others leave it out. In our tests on six compounds, our DFT code and VASP differed by 0.01 eV per atom on average in the coupling's effect on the formation energy.", "The hull is built from a list of measured and predicted phases of these elements, in the same method. Most of those were relaxed by a learned potential and then loosely by DFT, which in a few left the potential's cell as it was.", "In our tests the cohesive energies of 22 transition metals missed by 0.4 eV per atom on average, and a compound carries its elements' errors in proportion.", "The states at the Fermi level are averaged over about 0.1 eV.", "A label such as Pt1 counts that element's sites, in the structure's order.", "The formation energy is relative to fcc Ca, fcc Pt, α-Ga and diamond Ge.", "Our list of phases has no other structure of this formula, so none was compared."], "caution": "Some of these results are doubtful; see the notes after them.", "values": {"formation_energy_eV_per_atom": -0.903, "energy_above_hull_meV_per_atom": 0, "cohesive_energy_eV_per_atom": 4.94, "band_gap_eV": 0.0, "states_at_fermi_level_per_eV_per_atom": 0.56, "unenhanced_sommerfeld_coefficient_mJ_per_K2_per_mol_of_atoms": 1.32, "density_g_per_cm3": 10.21, "volume_Å3_per_atom": 18.62, "magnetic_order": "none", "formation_energy_with_spin_orbit_eV_per_atom": -0.883, "band_gap_with_spin_orbit_eV": 0.0, "states_at_fermi_level_with_spin_orbit_per_eV_per_atom": 0.56, "dimensions_of_bonding": 3, "is_polar": false, "nearest_neighbours_Å": {"Pt–Ge": 2.45, "Pt–Ga": 2.55, "Ca–Pt": 3.2}, "neighbours": {"Ca": "8 Pt (4 at 3.20 and 4 at 3.38 Å), 4 Ge at 3.21 Å and 4 Ga at 3.39 Å", "Pt1": "4 Ge at 2.52 Å, 4 Pt at 2.96 Å and 4 Ca at 3.38 Å", "Pt2": "1 Ge at 2.45 Å, 4 Ga at 2.55 Å and 4 Ca at 3.20 Å", "Ga": "4 Pt at 2.55 Å, 4 Ga at 2.96 Å and 4 Ca at 3.39 Å [distorted cuboctahedron]", "Ge": "5 Pt (1 at 2.45 and 4 at 2.52 Å) and 4 Ca at 3.21 Å"}, "lowest_mixture_of_other_formulas": [{"formula": "CaPt2Ga2", "space_group": "P4/nmm", "share_of_atoms": 0.5, "formation_energy_eV_per_atom": -0.955, "structure_is_from": "OQMD"}, {"formula": "CaPt2Ge2", "space_group": "P2_1/c", "share_of_atoms": 0.5, "formation_energy_eV_per_atom": -0.848, "structure_is_from": "OQMD"}], "energy_above_that_mixture_meV_per_atom": -2}, "structure": {"origin_choice": 2, "cell": {"a": 4.184, "c": 10.639}, "sites": [["Ca", "2c", 0.25, 0.25, 0.2494], ["Pt", "2a", 0.75, 0.25, 0], ["Pt", "2c", 0.25, 0.25, 0.637], ["Ga", "2b", 0.75, 0.25, 0.5], ["Ge", "2c", 0.25, 0.25, 0.8675]], "relaxed_in": "r²SCAN", "before_relaxation": {"source": "a calculated one from the Open Quantum Materials Database", "space_group": "P4/nmm", "origin_choice": 2, "cell": {"a": 4.259, "c": 10.581}, "sites": [["Ca", "2c", 0.25, 0.25, 0.2491], ["Pt", "2a", 0.75, 0.25, 0], ["Pt", "2c", 0.25, 0.25, 0.6367], ["Ga", "2b", 0.75, 0.25, 0.5], ["Ge", "2c", 0.25, 0.25, 0.8697]]}}, "notes_on_the_results": {"notes": ["In a separate calculation of its elastic constants at 0 K, a strain lowered the structure's energy, so it came out mechanically unstable. These values are for it undistorted.", "The relaxed crystal is itself among the listed phases, one from OQMD.", "No lower state came from starting with parallel or opposed spins. The first, coarse run had moments, which died in the relaxation."]}, "run_times": {"relaxation_and_ground_state": ["The learned potential PET-MAD, first guess at the structure, which DFT may not use (10 atoms): 15 s on 4 vCPUs (Intel Xeon).", "Our DFT code, r²SCAN single point, 9 runs (10 atoms): from 10 s (200 k-points, light settings) to 22 s (486 k-points) on 4 vCPUs (AMD EPYC), summing to 2.4 min.", "Our DFT code, r²SCAN single point, 3 runs (20 atoms, spin-polarised, light settings): from 16 s (98 k-points) to 19 s (108 k-points) on 16 vCPUs (AMD EPYC), summing to 51 s.", "Our DFT code, r²SCAN relaxation, 2 runs (10 atoms, 196 k-points, spin-polarised, 5 steps): 14 s each on 16 vCPUs (AMD EPYC).", "Our DFT code, r²SCAN single point with band energies (10 atoms, 256 k-points, bands at 126 k-points): 10 s on 16 vCPUs (AMD EPYC).", "Our DFT code, r²SCAN single point with density of states (10 atoms, 147 k-points, 1,176-point k-mesh for the density of states): 18 s on 4 vCPUs (AMD EPYC).", "Our DFT code, r²SCAN+SOC single point with density of states (10 atoms, 147 k-points, 1,176-point k-mesh for the density of states): 43 s on 16 vCPUs (AMD EPYC).", "Together these used 47 vCPU-minutes."]}}